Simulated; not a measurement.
{"formula": "BaLa4Co5O15", "space_group": "P-1", "property": "effective masses", "method": {"name": "r²SCAN+U without spin–orbit coupling or phonons, as the bare bands' conductivity masses, averaged over each edge's carriers at 300 K", "program": "The DFT code and BoltzTraP2 26.3.1", "known_error": "We have no test on magnets, whose masses depend strongly on the functional and the U."}, "notes": ["A carrier's mass is the harmonic mean over directions.", "The distance to the next band is the least at one k-point, among the states within 0.1 eV of the edge.", "A density-of-states mass is that of one band with both spins which would hold as many carriers.", "The moments are held in their order, which a real crystal may have lost at 300 K. Another order, even of nearly the same energy, can halve or double a heavy mass.", "The calculated cell is nearly 5 copies of a smaller one. That folds the bands, so the next band can be the same one, brought from another wavevector.", "These masses can depend strongly on the U, and with the same U two codes differed by a quarter in one of our tests. Real carriers in such a crystal may hop as small polarons, which are left out.", "The remaining notes are on the crystal's structure and ground state.", "In our tests on oxides, the gap in r²SCAN with a U missed measured ones by 0.5 eV on average, and was about as often too wide as too narrow.", "r²SCAN+U can choose the wrong magnetic order, or give one to a crystal that really has none.", "With a U, an order of the d orbitals can distort a crystal far more than it really does."], "caution": "Some of these results are doubtful; see the notes after them.", "structure": {"cell": {"a": 5.563, "b": 9.524, "c": 12.187, "alpha": 75.04, "beta": 76.92, "gamma": 73.85}, "sites": [["Ba", "2i", 0.0095, 0.2494, 0.7495], ["La", "2i", 0.2053, 0.647, 0.9469], ["La", "2i", 0.2063, 0.1475, 0.4506], ["La", "2i", 0.3963, 0.5562, 0.6466], ["La", "2i", 0.402, 0.056, 0.1509], ["Co", "1a", 0, 0, 0], ["Co", "1g", 0, 0.5, 0.5], ["Co", "2i", 0.1966, 0.4005, 0.1999], ["Co", "2i", 0.1967, 0.8973, 0.6983], ["Co", "2i", 0.3918, 0.7977, 0.3988], ["Co", "2i", 0.4055, 0.2973, 0.9007], ["O", "2i", 0.014, 0.7415, 0.7225], ["O", "2i", 0.0426, 0.9392, 0.845], ["O", "2i", 0.0802, 0.9667, 0.3716], ["O", "2i", 0.1403, 0.4473, 0.8417], ["O", "2i", 0.1604, 0.6626, 0.4698], ["O", "2i", 0.1717, 0.443, 0.3447], ["O", "2i", 0.2309, 0.1258, 0.9445], ["O", "2i", 0.2357, 0.3362, 0.0633], ["O", "2i", 0.312, 0.8338, 0.0315], ["O", "2i", 0.322, 0.3695, 0.554], ["O", "2i", 0.3521, 0.8453, 0.552], ["O", "2i", 0.398, 0.041, 0.6592], ["O", "2i", 0.4032, 0.5352, 0.1244], ["O", "2i", 0.4588, 0.7612, 0.2529], ["O", "2i", 0.4669, 0.7606, 0.7664]], "relaxed_in": "r²SCAN+U (U = 2.3 eV on Co)", "starting_structure": "a calculated one from the Materials Project"}, "values": {"electron_mass_mₑ": 2.5, "electron_masses_by_direction_mₑ": {"at 18° from a": 1.4, "at 17° from the normal to the ab plane": 3.4, "at 13° from [1−10]": 5.7}, "electron_density_of_states_mass_mₑ": 2.5, "effective_density_of_conduction_states_at_300_K_per_cm3": 9.7e+19, "distance_to_the_next_conduction_band_of_its_spin_eV": 0.08, "distance_to_the_conduction_bottom_of_the_other_spin_eV": 0.71, "hole_mass_mₑ": 0.91, "hole_masses_by_direction_mₑ": {"at 35° from the normal to the bc plane": 0.46, "at 21° from [110]": 1.6, "at 18° from c": 2.1}, "hole_density_of_states_mass_mₑ": 0.82, "effective_density_of_valence_states_at_300_K_per_cm3": 1.9e+19, "distance_to_the_next_valence_band_of_its_spin_eV": 0.08, "distance_to_the_valence_top_of_the_other_spin_eV": 0.25}, "ground_state": {"method": "r²SCAN+U", "program": "dft", "energy_above_hull_meV_per_atom": 22, "magnetic_order": "ferrimagnetic", "kind_of_order_is_decided_in_this_method": false}, "notes_on_the_results": {"notes": ["The gap of these bands, 0.51 eV, is well under HSE06's, 1.52, but HSE06 can overstate the gaps of such compounds, so either may be the nearer.", "The real crystal may be a metal, without these band edges.", "The remaining notes are on the crystal's structure and ground state.", "The crystal's relaxation began in space group C2/c with 50 atoms in the primitive cell, and didn't keep that symmetry."]}, "run_times": {"this_property": ["r²SCAN+U single point with band energies, 11 runs (50 atoms, 80 k-points, spin-polarised): from 2.1 min (bands at 1 k-point) to 7.5 min (bands at 160 k-points) on 16 vCPUs (Intel Xeon), summing to 55 min.", "BoltzTraP2, band interpolation and Boltzmann transport (50 atoms, 10 bands, 617 irreducible k-points): 26 s on 4 vCPUs (Intel Xeon).", "Together these used 15 vCPU-hours."]}}